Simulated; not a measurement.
{"material": "amorphous SiO₂/largely crystalline HfO₂ with an oxide layer of 50% Ta and 50% W, at 3.6×10¹⁴ cations/cm²", "family": "thinner and thicker dipole layers between amorphous silica and largely crystalline hafnia", "design": {"dopant": "W", "codopant": "Ta", "share": 50, "cations": 4}, "added_cations_1e14_per_cm2": {"Ta": 1.81, "W": 1.81}, "method": "Learned potentials made this structure. NEP89 quenched the two films, and PET-MAD relaxed them, and then, with every mass set to 25 u, melted the middle of the stack at 5000 K, held it at 3200 K for 4.5 ps, cooled it to 1400 K in 9 ps and then to 100 K, and relaxed it. r²SCAN at 500 eV (PAW, Γ point, dipole correction) then relaxed it for up to 12 steps, towards 0.12 eV/Å. Atoms tagged 0 stayed where the potentials put them, and those tagged 2 moved as one body. The undoped stacks' and crystalline oxides' values were calculated beforehand in the DFT code, with the same PAW files. A threshold shift is the vacuum step of a blank, which is the same stack with a layer of HfO₂, less this stack's. The blank's layer has as many cations as this one. What HSE06 adds to the blank is taken from a blank with eight. No cell was tested for whether bonds still join the silica to the hafnia.", "check_against_measurements": "At this dose the method failed its check. With La, Al and Y, mean shifts from the blank were 0.165 V off, where predicting no shift gives 0.166, though the three came out in the measured order. From the stack with no layer, which wasn't the check's zero, they were 0.05 V off. The measured values were interpolated or scaled from other doses, and the other elements and quantities are unchecked at this one. Measured with Ta alone, in other stacks: about +0.1 V from a cap of unknown dose (Sato et al., VLSI Symposium 2008). No measured shift was compared for W.", "limits": "There is no silicon channel, gate metal or fixed charge, and the layer was put at the interface by hand. The potentials have no explicit long-range electrostatics. PET-MAD's energies favour large dipoles more than r²SCAN's do, so it probably exaggerates differences between layers. The slab's free faces can set its gap. The melt's height is fixed by an assumed volume for each oxide, which the added thickness mostly repeats.", "note": "This is one small glass. Its step scatters from glass to glass by 0.6 to 1.2 V, depending on the layer, so only the mean of many is a prediction. A state's shares are as the DFT code divides it among the atoms, and another division would give other shares.", "zero_of_the_shifts": "The blank only adds HfO₂ to HfO₂, which should shift nothing, yet its vacuum step lies 0.21 ± 0.05 V from that of the stack with no layer, for an unknown cause. So the zero of these shifts is unsure by about that much, and those from the blank were mostly more negative than the measured ones. This layer's mean shift is negative from the blank and positive from the stack with no layer, so the calculation doesn't show which way it moves a threshold.", "threshold_shift_of_all_cells_V": {"mean": -0.165, "standard_error": 0.078, "cells": 126, "mean_from_the_stack_with_no_layer": 0.047}, "r2SCAN": {"vacuum_step_hafnia_less_silica_eV": -1.166, "slab_gap_eV": 2.709, "highest_filled_state_shares": {"O": 0.95, "Si": 0.0, "Hf": 0.05, "W": 0.0, "Ta": 0.0}, "lowest_empty_state_shares": {"O": 0.37, "Si": 0.0, "Hf": 0.06, "W": 0.55, "Ta": 0.02}, "threshold_shift_V": -0.54, "largest_force_left_eV_per_angstrom": 0.1, "dopants": {"Ta": {"effective_coordination_number": 4.64, "oxygen_bond_angstrom": 1.905, "share_of_its_oxygens_on_Si": 0.2, "share_of_its_oxygens_on_Hf": 0.8}, "W": {"effective_coordination_number": 4.38, "oxygen_bond_angstrom": 1.831, "share_of_its_oxygens_on_Si": 0.0, "share_of_its_oxygens_on_Hf": 0.78}}, "Si_O_Si_bridges": 45, "oxygens_on_one_Si": 5, "O_O_bonds": 0}, "structure_from_the_learned_potentials": {"cell_angstrom": [10.5, 10.5, 28.0], "elements": "O O O O O Si Si O Si Si Si Si O O O O O O Si O O O Si O Si Si O Si Si O O O O O O Si O O O O Si O O O O Si Si Si O O O Si Si Si O O O O O O O Si O O O Si O O Si Si O O Hf Hf O Hf Hf O Hf O O O O O Hf O O O O Hf O O Hf Hf Hf Hf Hf O Hf O O Hf Hf O O O O O O O O Hf O O Hf O Hf O O O O O Hf O O Hf O O O O O Hf O O O O Hf O Hf O O O Hf O O W O Ta O O O O O O O O W Ta O", "tags": "111000101010110100111100010011000101110011101011010100111101110001110000212121122211121111122121111122212111222222222221211111122122211121121222111111111111111", "positions_angstrom": [[7.416, 0.628, 9.656], [1.231, 7.97, 9.535], [10.006, 9.468, 13.095], [3.056, 2.138, 5.184], [9.836, 2.84, 7.476], [6.588, 8.017, 8.433], [9.48, 6.032, 12.021], [6.633, 6.939, 7.229], [2.767, 8.247, 9.179], [5.746, 5.693, 6.741], [7.475, 3.906, 12.376], [9.728, 3.36, 5.922], [9.51, 9.74, 10.372], [2.842, 7.572, 17.007], [7.892, 8.933, 8.278], [2.907, 1.681, 10.885], [4.562, 0.267, 6.351], [6.863, 2.815, 7.416], [6.798, 6.716, 11.462], [4.469, 3.049, 12.486], [7.318, 2.772, 11.24], [6.632, 7.252, 9.912], [1.737, 2.535, 6.017], [1.404, 1.349, 7.093], [3.181, 6.99, 6.596], [0.76, 6.431, 9.767], [0.522, 5.616, 8.425], [4.098, 9.515, 7.217], [9.661, 10.411, 11.873], [4.608, 9.414, 16.683], [2.936, 9.624, 8.369], [5.341, 8.984, 8.106], [10.031, 4.957, 6.047], [0.389, 1.004, 11.856], [1.696, 6.51, 6.195], [1.298, 2.017, 10.987], [3.706, 8.299, 10.516], [3.063, 7.797, 13.091], [3.284, 7.019, 8.231], [5.412, 4.876, 8.102], [4.457, 2.169, 11.112], [0.638, 1.898, 9.516], [8.952, 4.53, 12.181], [1.871, 3.975, 6.786], [6.359, 9.277, 14.37], [6.883, 3.196, 5.822], [1.602, 4.991, 12.106], [3.828, 3.825, 13.787], [3.531, 8.483, 6.095], [1.168, 3.488, 11.68], [0.426, 2.668, 5.061], [4.095, 7.846, 11.96], [5.512, 3.273, 8.216], [0.095, 1.511, 8.049], [9.839, 6.401, 10.487], [8.204, 7.05, 12.226], [1.934, 5.774, 10.702], [0.422, 5.925, 12.788], [6.562, 4.777, 5.692], [5.487, 0.915, 11.405], [8.162, 0.526, 12.165], [8.58, 10.143, 9.093], [9.449, 0.382, 7.951], [4.343, 6.039, 6.016], [8.344, 2.953, 5.214], [7.086, 1.182, 11.149], [5.09, 2.886, 9.765], [2.907, 4.985, 13.04], [0.892, 5.282, 6.887], [4.426, 1.811, 5.974], [4.299, 2.592, 7.397], [5.72, 2.302, 5.126], [7.318, 1.901, 22.509], [0.026, 3.158, 18.771], [2.065, 0.757, 22.928], [0.53, 8.393, 18.778], [3.817, 1.908, 22.508], [1.818, 5.901, 15.437], [10.344, 9.801, 15.036], [2.062, 6.011, 22.936], [0.314, 3.161, 20.93], [9.065, 8.451, 22.877], [5.467, 7.166, 18.09], [9.143, 1.741, 19.447], [4.029, 3.385, 18.862], [5.57, 0.757, 22.932], [3.48, 1.883, 17.353], [3.833, 4.837, 17.362], [2.146, 9.543, 19.19], [7.422, 2.98, 18.815], [5.42, 1.967, 19.021], [0.312, 5.686, 21.121], [3.813, 7.161, 22.506], [9.3, 0.576, 17.769], [9.066, 9.819, 21.399], [5.541, 5.349, 16.407], [7.119, 8.228, 18.846], [6.697, 3.824, 16.919], [7.624, 2.336, 15.639], [4.684, 7.153, 15.277], [9.063, 6.009, 22.939], [0.314, 1.904, 22.509], [5.566, 9.822, 21.403], [7.293, 1.107, 17.792], [5.565, 6.013, 22.935], [0.119, 6.697, 17.541], [5.459, 9.56, 19.21], [2.007, 4.175, 19.225], [7.317, 0.436, 21.111], [5.564, 3.199, 22.883], [9.066, 3.196, 22.891], [2.064, 9.825, 21.4], [2.062, 8.452, 22.872], [0.314, 8.412, 20.919], [7.316, 7.158, 22.508], [0.314, 0.439, 21.113], [9.064, 4.568, 21.416], [7.324, 3.159, 20.93], [5.561, 8.453, 22.878], [1.63, 8.871, 14.986], [3.816, 8.413, 20.92], [5.664, 4.428, 19.334], [1.954, 5.668, 17.556], [8.182, 6.731, 18.13], [8.986, 4.363, 19.31], [5.342, 0.72, 17.43], [6.503, 5.152, 11.803], [7.32, 8.408, 20.921], [3.814, 5.685, 21.123], [1.063, 3.826, 16.921], [3.818, 0.439, 21.115], [5.565, 4.573, 21.413], [2.067, 3.198, 22.883], [9.001, 2.753, 17.221], [8.871, 0.646, 15.642], [2.135, 6.948, 19.186], [0.313, 7.16, 22.505], [7.406, 3.288, 13.863], [3.764, 8.26, 18.728], [9.064, 0.752, 22.929], [9.047, 9.377, 19.22], [7.317, 5.685, 21.122], [2.062, 4.572, 21.412], [3.817, 3.161, 20.926], [7.044, 6.763, 15.825], [9.009, 6.594, 16.445], [0.008, 9.479, 17.156], [1.882, 2.21, 16.277], [5.873, 1.437, 15.69], [7.246, 9.134, 17.023], [9.17, 5.06, 15.723], [1.043, 0.981, 15.215], [4.934, 4.55, 14.706], [5.6, 7.539, 12.24], [9.433, 7.871, 15.28], [2.866, 2.949, 14.758], [6.001, 8.458, 15.805], [2.71, 7.43, 15.074], [0.755, 1.47, 17.837]]}, "structure_after_r2SCAN": {"cell_angstrom": [10.5, 10.5, 28.0], "elements": "O O O O O Si Si O Si Si Si Si O O O O O O Si O O O Si O Si Si O Si Si O O O O O O Si O O O O Si O O O O Si Si Si O O O Si Si Si O O O O O O O Si O O O Si O O Si Si O O Hf Hf O Hf Hf O Hf O O O O O Hf O O O O Hf O O Hf Hf Hf Hf Hf O Hf O O Hf Hf O O O O O O O O Hf O O Hf O Hf O O O O O Hf O O Hf O O O O O Hf O O O O Hf O Hf O O O Hf O O W O Ta O O O O O O O O W Ta O", "tags": "111000101010110100111100010011000101110011101011010100111101110001110000212121122211121111122121111122212111222222222221211111122122211121121222111111111111111", "positions_angstrom": [[7.337, 0.614, 9.592], [1.187, 8.002, 9.472], [9.866, 9.438, 12.986], [3.056, 2.138, 5.184], [9.836, 2.84, 7.476], [6.588, 8.017, 8.433], [9.378, 6.064, 11.956], [6.633, 6.939, 7.229], [2.738, 8.247, 9.158], [5.746, 5.693, 6.741], [7.397, 3.917, 12.218], [9.728, 3.36, 5.922], [9.475, 9.774, 10.329], [2.442, 7.678, 16.854], [7.892, 8.933, 8.278], [2.847, 1.678, 10.881], [4.562, 0.267, 6.351], [6.863, 2.815, 7.416], [6.691, 6.708, 11.432], [4.353, 3.109, 12.451], [7.309, 2.796, 11.063], [6.576, 7.286, 9.907], [1.737, 2.535, 6.017], [1.404, 1.349, 7.093], [3.181, 6.99, 6.596], [0.692, 6.48, 9.744], [0.522, 5.616, 8.425], [4.098, 9.515, 7.217], [9.59, 10.45, 11.812], [4.174, 9.542, 16.495], [2.936, 9.624, 8.369], [5.341, 8.984, 8.106], [10.031, 4.957, 6.047], [0.317, 1.036, 11.849], [1.696, 6.51, 6.195], [1.249, 2.036, 10.99], [3.67, 8.305, 10.485], [2.879, 7.932, 12.997], [3.284, 7.019, 8.231], [5.412, 4.876, 8.102], [4.383, 2.202, 11.098], [0.61, 1.915, 9.512], [8.874, 4.55, 12.072], [1.871, 3.975, 6.786], [5.837, 9.368, 14.16], [6.883, 3.196, 5.822], [1.506, 5.034, 12.075], [3.692, 3.888, 13.74], [3.531, 8.483, 6.095], [1.123, 3.518, 11.654], [0.426, 2.668, 5.061], [3.987, 7.872, 11.948], [5.512, 3.273, 8.216], [0.095, 1.511, 8.049], [9.756, 6.482, 10.437], [8.086, 7.043, 12.209], [1.852, 5.826, 10.686], [0.309, 5.954, 12.734], [6.562, 4.777, 5.692], [5.439, 0.973, 11.392], [8.096, 0.576, 12.094], [8.542, 10.163, 9.065], [9.449, 0.382, 7.951], [4.343, 6.039, 6.016], [8.344, 2.953, 5.214], [7.024, 1.214, 11.07], [5.028, 2.907, 9.751], [2.814, 5.088, 13.002], [0.892, 5.282, 6.887], [4.426, 1.811, 5.974], [4.299, 2.592, 7.397], [5.72, 2.302, 5.126], [6.914, 2.079, 22.305], [-0.349, 3.3, 18.572], [1.661, 0.935, 22.725], [0.148, 8.497, 18.606], [3.414, 2.086, 22.305], [1.413, 6.022, 15.26], [10.045, 9.922, 14.91], [1.658, 6.189, 22.733], [-0.089, 3.339, 20.726], [8.661, 8.628, 22.674], [5.081, 7.319, 17.908], [8.774, 1.882, 19.273], [3.641, 3.503, 18.67], [5.166, 0.935, 22.728], [3.118, 1.968, 17.207], [3.44, 4.95, 17.173], [1.745, 9.681, 18.987], [7.064, 3.102, 18.638], [5.069, 2.119, 18.832], [-0.091, 5.864, 20.918], [3.409, 7.339, 22.302], [8.957, 0.71, 17.599], [8.662, 9.996, 21.196], [5.235, 5.484, 16.402], [6.743, 8.398, 18.658], [6.397, 3.935, 16.787], [7.29, 2.424, 15.495], [4.308, 7.199, 15.19], [8.659, 6.187, 22.735], [-0.09, 2.082, 22.306], [5.163, 10.0, 21.2], [6.948, 1.24, 17.612], [5.161, 6.191, 22.732], [-0.284, 6.805, 17.37], [5.067, 9.721, 19.007], [1.608, 4.326, 19.026], [6.914, 0.614, 20.907], [5.161, 3.377, 22.68], [8.662, 3.374, 22.688], [1.66, 10.002, 21.196], [1.658, 8.63, 22.668], [-0.09, 8.59, 20.716], [6.912, 7.336, 22.305], [-0.09, 0.617, 20.91], [8.661, 4.746, 21.213], [6.921, 3.336, 20.726], [5.157, 8.631, 22.674], [1.34, 9.017, 14.856], [3.412, 8.591, 20.716], [5.248, 4.605, 19.104], [1.566, 5.786, 17.365], [7.786, 6.901, 17.953], [8.607, 4.51, 19.104], [4.995, 0.831, 17.267], [6.409, 5.134, 11.667], [6.916, 8.586, 20.718], [3.41, 5.863, 20.919], [0.705, 3.944, 16.702], [3.415, 0.617, 20.912], [5.161, 4.751, 21.21], [1.663, 3.376, 22.68], [8.678, 2.865, 17.042], [8.543, 0.744, 15.485], [1.738, 7.086, 19.017], [-0.091, 7.338, 22.302], [7.227, 3.293, 13.683], [3.355, 8.407, 18.543], [8.66, 0.93, 22.726], [8.646, 9.527, 19.016], [6.913, 5.863, 20.919], [1.658, 4.749, 21.209], [3.413, 3.339, 20.723], [6.675, 6.908, 15.662], [8.62, 6.72, 16.256], [-0.334, 9.595, 16.991], [1.55, 2.336, 16.101], [5.519, 1.559, 15.532], [6.811, 9.301, 16.813], [8.792, 5.196, 15.507], [0.699, 1.133, 15.025], [4.77, 4.603, 14.684], [5.459, 7.446, 12.231], [9.087, 8.0, 15.126], [2.642, 3.024, 14.632], [5.563, 8.576, 15.635], [2.351, 7.528, 14.92], [0.416, 1.602, 17.674]]}, "run_times": ["melt and quench of 2 cells with the learned potential PET-MAD, 64 runs (159 atoms): 2,509 to 5,052 s each on 4 vCPUs (AMD EPYC, Intel Xeon).", "r²SCAN relaxation, 128 runs (159 atoms): 104 to 680 s each on 16 vCPUs (AMD EPYC, Intel Xeon).", "HSE06 single point, 4 runs (159 atoms): 399 to 726 s each on 16 vCPUs (AMD EPYC)."]}